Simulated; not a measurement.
{"formula": "RbK2H3", "space_group": "Immm", "property": "Bader charges", "method": {"name": "r²SCAN, with Bader's analysis of the density", "program": "our DFT code", "known_error": "In our tests on over 100 crystals, our DFT code's and VASP's mean charges of an element differed by 0.01 e in the median, and by about 0.3 e at most, in perchlorates, where our DFT code's match a calculation with all the electrons."}, "notes": ["A Bader charge is not an oxidation state: in a salt it's usually smaller, and in an alloy it also counts how the atoms share the space.", "Our own script averages the atoms' charges, and gives any maximum of the density on a bond between two like atoms of a non-metal or metalloid to those atoms.", "The remaining notes are on the crystal's structure and ground state.", "The gap in r²SCAN is typically 20 to 30% too narrow, by our tests."], "structure": {"cell": {"a": 4.074, "b": 5.795, "c": 12.265}, "sites": [["Rb", "2a", 0, 0, 0], ["K", "4i", 0, 0, 0.3324], ["H", "2d", 0.5, 0, 0.5], ["H", "4j", 0.5, 0, 0.1754]], "relaxed_in": "r²SCAN", "starting_structure": "a calculated one from the Alexandria database"}, "values": {"mean_charges_e": {"Rb": 0.77, "K": 0.79, "H": -0.78}, "mean_basin_volumes_Å3": {"Rb": 31.3, "K": 24.6, "H": 21.4}}, "ground_state": {"method": "r²SCAN", "program": "our DFT code", "energy_above_hull_meV_per_atom": 5, "magnetic_order": "none"}, "run_times": {"this_property": ["Our DFT code, r²SCAN single point with Bader charges (6 atoms, 243 k-points): 8 s on 4 vCPUs (Intel Xeon)."]}}